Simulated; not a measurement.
{"formula": "MgPd8Te2", "space_group": "C2/m", "property": "plasma frequency and Fermi velocity", "method": {"name": "r²SCAN", "program": "The DFT code and BoltzTraP2 26.3.1", "known_error": "In our tests on 28 metals, its plasma frequencies missed the measured ones by 13% in the median and were mostly too high, most of all in the magnets Fe and FeSn, at 1.7 and 2.6 times the measured."}, "notes": ["BoltzTraP2 interpolated the bands from 914 irreducible k-points. The sums over the Fermi surface are at 300 K, without spin–orbit coupling. The plasma frequency is Drude's, unscreened. All electrons are taken to have one mean free path λ, which isn't calculated. Correlations that make electrons heavier are left out."], "structure": {"cell": {"a": 15.344, "b": 4.089, "c": 6.297, "beta": 109.57}, "sites": [["Mg", "2a", 0, 0, 0], ["Pd", "4i", 0.0842, 0, 0.4572], ["Pd", "4i", 0.1758, 0, 0.9403], ["Pd", "4i", 0.3633, 0, 0.7969], ["Pd", "4i", 0.4642, 0, 0.2556], ["Te", "4i", 0.309, 0, 0.338]], "relaxed_in": "r²SCAN", "starting_structure": "a calculated one from the Alexandria database"}, "values": {"plasma_frequency_eV": 3.53, "rms_fermi_velocity_1e5_m_per_s": 4.61, "resistivity_times_mean_free_path_1e-16_ohm_m2": 19.8, "lowest_plasma_frequency_eV": 2.77, "highest_plasma_frequency_eV": 4.13, "resistivity_times_mean_free_path_along_best_axis_1e-16_ohm_m2": 15.3, "resistivity_times_mean_free_path_along_worst_axis_1e-16_ohm_m2": 28.6}, "ground_state": {"method": "r²SCAN", "program": "dft", "energy_above_hull_meV_per_atom": 25, "magnetic_order": "none"}, "notes_on_the_results": {"notes": ["The plasma frequency is 4.13 eV at 17° from the normal to the ab plane, 3.57 along b and 2.77 at 17° from a, with a root mean square of 3.53. On their own k-mesh, these sums have 0.38 states per eV and atom at the Fermi level.", "The resistivity times λ is 15.3 × 10⁻¹⁶ Ω m² at 21° from the normal to the ab plane, 19.4 along b and 28.6 at 2° from [10−1], with a harmonic mean of 19.8."]}, "run_times": {"this_property": ["r²SCAN single point with band energies, 5 runs (11 atoms, 240 k-points): from 16 s (bands at 121 k-points) to 38 s (bands at 914 k-points) on 16 vCPUs (AMD EPYC), summing to 2.2 min.", "BoltzTraP2, band interpolation and Boltzmann transport, 3 runs (11 atoms, 5 bands): from 4 s (121 irreducible k-points) to 6 s (914 irreducible k-points) on 4 vCPUs (AMD EPYC), summing to 15 s.", "Together these used 37 vCPU-minutes."]}}